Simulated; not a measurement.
{"formula": "C9H14N2O2", "space_group": "P-1", "property": "orbital make-up of the electronic states", "method": {"name": "r²SCAN+rVV10, with Löwdin's projections of the states", "program": "our DFT code", "known_error": "In our tests on 61 crystals, our DFT code and VASP agreed within 0.05 eV on a centre and 1 point on a share nine times in ten, but another choice of orbitals often changes a share by 10 to 60% of itself, and typically moves a centre by 0.1 eV, or by 0.3 for an early metal's d and 0.7 for a metal's p."}, "notes": ["Our DFT code projects the states on free atoms' orbitals, made orthogonal by Löwdin's method, and our own script averages over energy, so counts and shares are approximate.", "A shell's centre is the mean energy of the middle 80% of its filled states, over all its element's atoms, and its marks are the means around their 10% and 90% points. Its count includes its share of the bonds, so a formally empty shell has one too.", "What a shell has below the lowest energy that is counted, as in the 2s bands of N, O and F, is left out, so its count can be short.", "Energies are from the valence-band top, and states are counted down to −12 eV. A shell may have gaps between its marks, so its centre is a mean and needn't be a level. Weight in a distant band can pull a mark far out, and the centre too.", "The shares of the highest filled and the lowest empty state are means over any states that are degenerate with them. Those within 0.3 eV can differ, since a flatter band nearby can outweigh that state.", "The rest of the states lies in shells that aren't named, such as most elements' outer s, or in no orbital, as between the atoms.", "The remaining notes are on the crystal's structure and ground state.", "In a crystal of molecules, the gap in r²SCAN+rVV10 was typically 35 to 45% narrower than by G₀W₀ in our tests."], "structure": {"cell": {"a": 5.69, "b": 7.818, "c": 9.963, "alpha": 78.96, "beta": 89.28, "gamma": 82.06}, "sites": [["C", "2i", 0.0042, 0.3084, 0.2861], ["C", "2i", 0.0303, 0.1774, 0.7959], ["C", "2i", 0.0751, 0.6294, 0.2326], ["C", "2i", 0.1144, 0.4992, 0.7434], ["C", "2i", 0.2222, 0.1287, 0.9072], ["C", "2i", 0.2348, 0.5769, 0.118], ["C", "2i", 0.2402, 0.5831, 0.3587], ["C", "2i", 0.2736, 0.3094, 0.2833], ["C", "2i", 0.4162, 0.1285, 0.3114], ["H", "2i", 0.0432, 0.7597, 0.6133], ["H", "2i", 0.0446, 0.762, 0.7917], ["H", "2i", 0.1001, 0.1446, 0.6997], ["H", "2i", 0.1144, 0.9002, 0.1758], ["H", "2i", 0.1605, 0.1763, 0.9994], ["H", "2i", 0.2247, 0.4681, 0.6585], ["H", "2i", 0.2274, 0.4735, 0.8346], ["H", "2i", 0.2671, -0.0139, 0.9346], ["H", "2i", 0.3843, 0.1842, 0.8749], ["H", "2i", 0.3599, 0.0522, 0.4066], ["H", "2i", 0.3868, 0.0591, 0.2294], ["H", "2i", 0.3945, 0.8635, 0.6819], ["H", "2i", 0.4647, 0.3604, 0.0904], ["H", "2i", 0.4651, 0.3657, 0.4552], ["O", "2i", 0.2769, 0.6804, 0.0131], ["O", "2i", 0.2885, 0.6925, 0.4249], ["N", "2i", 0.3274, 0.4064, 0.1479], ["N", "2i", 0.3281, 0.4115, 0.3853]], "relaxed_in": "r²SCAN+rVV10", "starting_structure": "a measured one from the Crystallography Open Database"}, "values": {"filled_shells": {"C 2p": {"electrons_per_atom": 2.7, "centre_eV": -4.44, "lower_mark_eV": -8.5, "upper_mark_eV": -2.0}, "H 1s": {"electrons_per_atom": 0.7, "centre_eV": -4.78, "lower_mark_eV": -9.9, "upper_mark_eV": -2.1}, "O 2p": {"electrons_per_atom": 4.7, "centre_eV": -2.85, "lower_mark_eV": -6.4, "upper_mark_eV": -0.3}, "N 2p": {"electrons_per_atom": 3.9, "centre_eV": -4.97, "lower_mark_eV": -10.0, "upper_mark_eV": -0.4}}, "shares_within_0.3_eV_of_the_valence_band_top_percent": {"O 2p": 60, "C 2p": 18, "N 2p": 16, "H 1s": 4, "the rest": 3}, "shares_within_0.3_eV_of_the_conduction_band_bottom_percent": {"C 2p": 52, "O 2p": 22, "N 2p": 13, "H 1s": 3, "the rest": 10}, "shares_of_the_highest_filled_state_percent": {"O 2p": 64, "C 2p": 20, "N 2p": 8, "H 1s": 4, "the rest": 2}, "shares_of_the_lowest_empty_state_percent": {"C 2p": 51, "O 2p": 22, "N 2p": 12, "H 1s": 4, "the rest": 11}}, "ground_state": {"method": "r²SCAN+rVV10", "program": "our DFT code", "energy_above_hull_meV_per_atom": 102, "magnetic_order": "none"}, "run_times": {"this_property": ["Our DFT code, r²SCAN+rVV10 single point with density of states (54 atoms, 60 k-points, 480-point k-mesh for the density of states): 1.7 min on 16 vCPUs (Intel Xeon)."]}}